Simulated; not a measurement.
{"formula": "CdAlBr4", "space_group": "P-1", "property": "relaxed structure and formation energy", "method": {"name": "r²SCAN+rVV10", "program": "dft", "known_error": "On layered crystals in our tests, it missed measured formation enthalpies by 0.08 eV per atom and volumes by 1.9% on average. Its competing phases and elements may have used any of our builds. Put on one zero, their energies agreed within 0.13 meV per atom in nine of ten, but about one magnetic run in fifty ended in another state."}, "notes": ["A learned potential took the relaxation's first steps, and DFT finished it. No distortion of lower symmetry was looked for, except any that an order of spins or orbitals brings, so the crystal may be unstable against one.", "The hull is built from a list of measured and predicted phases of these elements, in the same method. Most of those were relaxed by a learned potential and then loosely by DFT, which in a few left the potential's cell as it was.", "A label such as Br1 counts that element's sites, in the structure's order.", "The formation energy is relative to hcp Cd, fcc Al and solid Br₂.", "Our list of phases has no other structure of this formula, so none was compared.", "The gap of a halide in r²SCAN+rVV10 is typically 25 to 35% too narrow, by our tests."], "values": {"formation_energy_eV_per_atom": -1.101, "energy_above_hull_meV_per_atom": 0, "cohesive_energy_eV_per_atom": 2.93, "band_gap_eV": 3.04, "gap_is_direct": false, "least_direct_gap_eV": 3.27, "density_g_per_cm3": 4.11, "volume_Å3_per_atom": 30.91, "magnetic_order": "none", "dimensions_of_bonding": 2, "is_polar": false, "nearest_neighbours_Å": {"Al–Br": 2.27, "Cd–Cd": 2.62}, "neighbours": {"Cd": "1 Cd at 2.62 Å and 3 Br (1 at 2.83, 1 at 2.84 and 1 at 2.85 Å) [CdBr₃, with angles of 84 and 85°]", "Al": "4 Br (1 at 2.27 and 3 at 2.33 Å) [AlBr₄ tetrahedron]", "Br1": "1 Al at 2.33 Å and 1 Cd at 2.83 Å (Al–Br–Cd 100°)", "Br2": "1 Al at 2.33 Å and 1 Cd at 2.84 Å (Al–Br–Cd 100°)", "Br3": "1 Al at 2.27 Å", "Br4": "1 Al at 2.33 Å and 1 Cd at 2.85 Å (Al–Br–Cd 101°)"}, "shortest_distances_of_other_pairs_Å": {"Cd–Al": 3.98}, "lowest_mixture_of_other_formulas": [{"formula": "CdAl2Br8", "space_group": "Pc", "share_of_atoms": 0.917, "formation_energy_eV_per_atom": -1.194, "structure_is_from": "the Materials Project"}, {"formula": "Cd", "share_of_atoms": 0.083}], "energy_above_that_mixture_meV_per_atom": -6}, "structure": {"cell": {"a": 6.728, "b": 6.724, "c": 9.755, "alpha": 76.49, "beta": 83.1, "gamma": 59.82}, "sites": [["Cd", "2i", 0.0052, 0.451, 0.1383], ["Al", "2i", 0.3336, 0.7527, 0.2368], ["Br", "2i", 0.0183, 0.7077, 0.3263], ["Br", "2i", 0.3187, 0.05, 0.329], ["Br", "2i", 0.3333, 0.8358, 0.9977], ["Br", "2i", 0.3365, 0.5948, 0.6758]], "relaxed_in": "r²SCAN+rVV10", "before_relaxation": {"source": "a guess, made by putting other elements into another crystal's structure, and relaxing or resizing it with learned potentials", "space_group": "P-1", "cell": {"a": 6.878, "b": 6.89, "c": 10.083, "alpha": 76.19, "beta": 82.72, "gamma": 60.06}, "sites": [["Cd", "2i", 0.0076, 0.4483, 0.1344], ["Al", "2i", 0.3332, 0.7523, 0.2304], ["Br", "2i", 0.0312, 0.6943, 0.3171], ["Br", "2i", 0.3055, 0.0498, 0.3182], ["Br", "2i", 0.3344, 0.8337, 0.9988], ["Br", "2i", 0.3396, 0.5785, 0.6835]]}}, "notes_on_the_results": {"notes": ["Through its 3 Br, Cd shares corners with 3 Al. Through its 4 Br, Al shares corners with 3 Cd.", "The strongest bonds, judged by their lengths, form layers, and the shortest contact between those is Br–Br at 3.93 Å.", "No moments survive from a start with parallel spins.", "The band gap is indirect, from the zone-boundary point k = (0.5, 0.5, 0) to the zone-boundary point k = (0, 0, 0.5). The least direct gap lies at the zone-boundary point k = (0, 0, 0.5). Here k is in the reciprocal axes of the conventional cell."]}, "run_times": {"relaxation_and_ground_state": ["The learned potential PET-MAD, first guess at the structure, which DFT may not use (12 atoms): 10 s on 4 vCPUs (AMD EPYC).", "r²SCAN+rVV10 single point (12 atoms, 24 k-points, spin-polarised): 9 s on 16 vCPUs (Intel Xeon).", "r²SCAN+rVV10 relaxation, 2 runs (12 atoms): 15 s (120 k-points, 2 steps) and 16 s (24 k-points, 8 steps) on 16 vCPUs (Intel Xeon).", "r²SCAN+rVV10 single point with band energies, 2 runs (12 atoms, 24 k-points): 5 s (bands at 104 k-points) and 11 s (bands at 37 k-points) on 16 vCPUs.", "r²SCAN+rVV10 single point with band energies (12 atoms, 24 k-points, bands at 15 k-points): 26 s on 4 vCPUs (Intel Xeon).", "Together these used 17 vCPU-minutes."]}}